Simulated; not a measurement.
{"formula": "LiMnPaS4", "space_group": "Imma", "property": "relaxed structure and formation energy", "method": {"name": "r²SCAN", "program": "dft", "known_error": "On compounds of Pa to Cm in our tests, with or without rVV10, it missed over 50 measured formation enthalpies by 0.07 to 0.08 eV per atom and 147 volumes by 2.2% on average. Its competing phases and elements may have used any of our builds. Put on one zero, their energies agreed within 0.13 meV per atom in nine of ten, but about one magnetic run in fifty ended in another state."}, "notes": ["A learned potential took the relaxation's first steps, and DFT finished it. No distortion of lower symmetry was looked for, except any that an order of spins or orbitals brings, so the crystal may be unstable against one.", "The values with spin–orbit coupling rest on a further run, with no atom moved and the spins started along c. All the others leave it out. With Pa to Cm we haven't tested the coupling's effect on the formation energy against measurement, and it can differ much between functionals and between programs.", "The hull is built from a list of measured and predicted phases of these elements, in the same method. Most of those were relaxed by a learned potential and then loosely by DFT, which in a few left the potential's cell as it was.", "In our tests the cohesive energies of 22 transition metals missed by 0.4 eV per atom on average, and a compound carries its elements' errors in proportion.", "In our tests the cohesive energies of Th to Cm missed by up to 1 eV per atom.", "A label such as S1 counts that element's sites, in the structure's order.", "Our list of phases has no other structure of this formula, so none was compared.", "Few compounds of Pa have been made, so a missing competing phase is likelier than usual.", "Protactinium has no stable isotope, so this crystal is radioactive.", "Its gap is called direct or indirect in the zone of the magnetic cell, which is twice as large as the crystal's primitive cell and folds its bands.", "With spin–orbit coupling a gap in r²SCAN is usually too narrow, so it needn't be nearer the real one than the gap without.", "r²SCAN can choose the wrong magnetic order, or give one to a crystal that really has none."], "caution": "Some of these results are doubtful; see the notes after them.", "structure": {"cell": {"a": 7.475, "b": 8.151, "c": 10.316}, "sites": [["Li", "4e", 0, 0.25, 0.6532], ["Mn", "4c", 0.25, 0.25, 0.25], ["Pa", "4a", 0, 0, 0], ["S", "8h", 0, 0.0325, 0.2502], ["S", "8i", 0.2337, 0.25, 0.9941]], "relaxed_in": "r²SCAN", "before_relaxation": {"source": "a calculated one from the Alexandria database", "space_group": "Imma", "cell": {"a": 7.474, "b": 8.166, "c": 10.281}, "sites": [["Li", "4e", 0, 0.25, 0.6543], ["Mn", "4c", 0.25, 0.25, 0.25], ["Pa", "4a", 0, 0, 0], ["S", "8h", 0, 0.0353, 0.252], ["S", "8i", 0.2337, 0.25, 0.9945]]}}, "values": {"formation_energy_eV_per_atom": -1.545, "energy_above_hull_meV_per_atom": 9, "cohesive_energy_eV_per_atom": 4.83, "band_gap_eV": 0.91, "gap_is_direct": true, "least_direct_gap_eV": 0.91, "density_g_per_cm3": 4.45, "volume_Å3_per_atom": 22.45, "magnetic_order": "antiferromagnetic", "kind_of_order_is_decided_in_this_method": true, "net_moment_μB_per_formula_unit": 0.0, "formation_energy_with_spin_orbit_eV_per_atom": -1.554, "band_gap_with_spin_orbit_eV": 0.74, "dimensions_of_bonding": 3, "is_polar": false, "nearest_neighbours_Å": {"Li–S": 2.5, "Mn–S": 2.58, "Pa–S": 2.59}, "neighbours": {"Li": "4 S (2 at 2.50 and 2 at 2.51 Å) [LiS₄ tetrahedron, angles 104 to 133°]", "Mn": "6 S (4 at 2.58 and 2 at 2.64 Å) [MnS₆ octahedron, angles 87 to 93°]", "Pa": "6 S (2 at 2.59 and 4 at 2.68 Å) [PaS₆ octahedron, angles 81 to 99°]", "S1": "1 Li at 2.51 Å, 2 Mn at 2.58 Å and 1 Pa at 2.59 Å", "S2": "1 Li at 2.50 Å, 1 Mn at 2.64 Å and 2 Pa at 2.68 Å"}, "shortest_distances_of_other_pairs_Å": {"Mn–Mn": 3.74, "Mn–Pa": 3.78}, "lowest_mixture_of_other_formulas": [{"formula": "Li3PaS4", "space_group": "P2/c", "share_of_atoms": 0.381, "formation_energy_eV_per_atom": -1.694, "structure_is_from": "Alexandria"}, {"formula": "Pa2S5", "space_group": "C2/c", "share_of_atoms": 0.333, "formation_energy_eV_per_atom": -1.766, "structure_is_from": "Alexandria"}, {"formula": "MnS", "space_group": "F-43m", "share_of_atoms": 0.286, "formation_energy_eV_per_atom": -1.12, "structure_is_from": "the Materials Project"}], "energy_above_that_mixture_meV_per_atom": 9}, "notes_on_the_results": {"notes": ["Through its 4 S, Li shares corners with 6 Mn and 6 Pa. Through its 6 S, Mn shares edges with 2 Mn and 4 Pa, and corners with 6 Li. Through its 6 S, Pa shares edges with 4 Mn and 2 Pa, and corners with 6 Li.", "The formation energy is relative to bcc Li, antiferromagnetic δ-Mn (lower in r²SCAN than its usual form), tetragonal Pa and orthorhombic S₈.", "The MnS in the mixture lies 45 meV per atom below its usual form, which is in space group Fm-3m (COD 9008675).", "Without a U, the gap in r²SCAN of a compound with moments on an open d shell can be several times too narrow."]}, "run_times": {"relaxation_and_ground_state": ["The learned potential PET-OMat, first guess at the structure, which DFT may not use (14 atoms): 8 s on 4 vCPUs (Intel Xeon).", "r²SCAN single point, 3 runs (14 atoms, spin-polarised): from 8 s (3×3×3 k-mesh) to 10 s (72 k-points, light settings) on 4 vCPUs (AMD EPYC), summing to 27 s.", "r²SCAN single point, 9 runs (spin-polarised): from 10 s (14 atoms, 4×4×4 k-mesh, light settings) to 27 s (28 atoms, 64 k-points) on 16 vCPUs, summing to 2.5 min.", "r²SCAN relaxation (14 atoms, 4×4×4 k-mesh, spin-polarised, 7 steps): 21 s on 16 vCPUs (Intel Xeon).", "r²SCAN single point with band energies, 3 runs (28 atoms, spin-polarised): from 45 s (24 k-points, bands at 11 k-points) to 79 s (64 k-points, bands at 72 k-points) on 16 vCPUs (Intel Xeon), summing to 3.0 min.", "r²SCAN+SOC single point with band energies, 2 runs (28 atoms, 24 k-points): 69 s (with a search for the band edges over many further k-points) and 84 s (bands at 11 k-points) on 16 vCPUs (Intel Xeon).", "Together these used 2.3 vCPU-hours."]}}